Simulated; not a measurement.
{"property": "core-level binding energies and their shifts (XPS)", "surface": "α-cristobalite SiO₂(101) with 4.9 single silanols per nm²", "species": "What this step leaves on the surface.", "step": "Oxidant's insertion, on α-cristobalite SiO₂(101) with 4.9 single silanols per nm²: first SiMe₂(NMe₂)₂ binds at O–H and loses NMe₂ as HNMe₂; and in this step N₂O puts one oxygen into the grafted atom's bond to Me", "equation": "O–SiMe₂(NMe₂)* + N₂O → O–SiMe(NMe₂)(OMe)* + N₂", "notation": "A star marks what is bound to the surface. The atoms before a grafted atom count the surface's hydrogens that its ligands have taken, and it may be bonded to more. Me is methyl and NMe₂ is dimethylamido.", "molecules": ["SiMe₂(NMe₂)₂, bis(dimethylamino)dimethylsilane", "N₂O, nitrous oxide"], "structure_from": "r²SCAN+rVV10 in our DFT code relaxed it, after a search with a learned potential. In that functional the step's energy is -3.04 eV, where a negative one is downhill. That doesn't show that the step occurs, and the product may have lower forms.", "series": ["Core levels after a step on α-cristobalite SiO₂(101) with 4.9 single silanols per nm²: first a precursor of Si binds at O–H and loses NMe₂ as HNMe₂; and in this step N₂O puts one oxygen into the grafted atom's bond to Me, changing the rest of the precursor", "Core levels after a step on α-cristobalite SiO₂(101) with 4.9 single silanols per nm²: first SiMe₂(NMe₂)₂ binds at O–H and loses NMe₂ as HNMe₂; and in this step a molecule puts one oxygen into the grafted atom's bond to Me, changing the molecule"], "slab": "The slab was cut from the bulk crystal, with two sheets of tetrahedra. Its lowest layers are held at the bulk's places, and their cut bonds are capped with H. Its top was annealed with the learned potential PET-MAD-S 1.6, and r²SCAN+rVV10 then chose among several forms. Here its cell has 65 O, 33 Si, 27 H, 4 C and N in all, on 1.63 nm², which makes 0.61 of the added species per nm².", "definition": "A binding energy is the energy that takes one electron out of that atom's core shell, with the other electrons relaxed and the nuclei held, as in the main line of an X-ray photoelectron spectrum (XPS). It counts from the clean face's vacuum level, with the substrate's own lines held where they are on the clean face, as spectra are aligned in practice. A measured spectrum counts from the sample's Fermi level, and so lies several eV lower, so it's the distances between the lines here, the substrate's included, that compare with one. A shift is this line less the other, so that a positive one is a higher binding energy. Its initial-state part is the change in the depth of the shell's Kohn–Sham level without a hole, and its final-state part is the rest, which is negative where the hole is better screened. Satellites, multiplets and vibrations are left out.", "method": "Plane-wave PAW DFT in VASP 6.6.1, in r²SCAN, HSE06 and PBEsol, all on that one structure, with a cutoff of 450 eV, real-space projectors, Gaussian smearing of 0.05 eV, the Γ point, and the Coulomb kernel cut off across the vacuum. The PAW files are O, Si_GW, H, C and N_GW. Each energy is the difference of two self-consistent total energies, with and without the hole (ΔSCF). The hole is spherical and has no spin, and the rest of the core is frozen. The runs have no spin. The electron leaves the slab. Our own classical correction turns the thin slab, with a hole in every cell, into a thick solid with one hole. It treats the hole as a charge in a layered dielectric (after Komsa and Pasquarello, Phys. Rev. Lett. 110, 095505, 2013), whose permittivity is the slab's own answer to a field in r²SCAN. With a hole the bands' fillings are held, with few or no empty bands, so VASP's warnings of too few bands and of their order are expected. The energy is minimised until a step gains under 3 meV, or for at most 16 steps (twice, if those still gain over 30), in PBEsol from the ground state's orbitals, and then in each other functional from the last one's. That aims at the state which grows out of the ground state, though where the hole pulls an empty level down, electrons can drift into it. Charges are Bader's, from critic2, and count the hole's own. They're only a rough guide to a shift, since a hole makes its atom's basin swell, and the border between two atoms of one element moves easily. So a species' gain of Bader electrons overstates what the hole draws from the slab, most of all where its atom is bonded to the surface. A bond here is a distance within about 0.4 Å of the sum of two covalent radii. For H that is 0.3 Å, so a line's fragment may be named without an H that bridges to the surface.", "scale": "The calculation gives only differences, so each functional is made to match one measured line of each element, which no shift depends on: Si 2p3/2 at 107.1 eV in SiH4 gas (our estimate from the 107.3 eV that Ozaki et al., 2016 give for Si 2p, which we take for the doublet's centre); O 1s at 539.9 eV in H2O gas (as given by Ozaki et al., 2016); N 1s at 405.52 eV in NH3 gas (as given by Jana and Herbert, 2023); C 1s at 290.84 eV in CH4 gas (as given by Wang and Chong, 2025).", "known_errors": "Our lab check was on OH, water and small molecules on oxides, half of them on TiO₂. r²SCAN missed 14 measured shifts between two lines of one element in one sample by 0.30 eV on average, or 11% of their mean size (HSE06 by 0.31 eV and PBEsol by 0.29 eV), and by 1.1 at most, and had the right sign in 14 of the 14 of 0.2 eV or more. It missed 4 distances between lines of unlike elements by 0.34 eV on average, or 0.16% (HSE06 by 0.26 eV and PBEsol by 0.53 eV), and by 0.5 at most. That met our own marks. It had no case like this one, with such a species on this sort of substrate, so these values' errors may be larger. On the molecules by which we chose the PAW files, r²SCAN's shifts differed on average from those of all-electron PySCF, whose whole core relaxes, by 0.18 eV for Si (7%; 6 molecules; 0.11 eV in the final-state part alone), 0.03 eV for O (2%; 8 molecules; 0.05 eV in the final-state part alone), 0.04 eV for N (1%; 8 molecules; 0.02 eV in the final-state part alone) and 0.05 eV for C (1%; 10 molecules; 0.03 eV in the final-state part alone). In tests on a few insulators and semiconductors, a line moved by 0.03 eV on average and 0.16 at most with the holes twice as far apart, at the same coverage (21 holes, in PBEsol); by 0.03 eV on average and 0.10 at most with a thicker slab (9 holes, in PBEsol); by 0.01 eV on average and 0.08 at most with a finer k-mesh (15 holes, in PBEsol); by 0.03 eV on average and 0.13 at most with a cutoff of 600 eV and exact projectors (9 holes, in r²SCAN). Between our thin slabs of one compound, the distance of the substrate's own lines from each other varies by up to about 0.4 eV (0.7 in SrTiO₃). No shift of a surface species from a free molecule was checked against measurements, and such a one also has the error of the face's vacuum level. The lines are for this coverage, and include the field of the species in the other cells. In three PBEsol tests outside metals, a quarter of the coverage moved a line by 0.14 to 0.37 eV, or 14 to 27% of the species' change to the vacuum level. A line also depends on its structure: bonds 0.02 Å shorter moved one molecule's Hf 4f by 0.22 eV.", "substrate": {"about": "Its own lines are of a hole on one atom near the clean slab's middle, which is only 4 Å under its outermost atoms, moved by their initial-state shifts to the mean of that element's atoms there.", "binding_energy_eV": {"Si 2p3/2": {"r²SCAN": 108.64, "HSE06": 108.69, "PBEsol": 108.4}, "O 1s": {"r²SCAN": 537.97, "HSE06": 537.95, "PBEsol": 537.94}}, "electronic_permittivity_in_the_slab's_middle_in_r²SCAN": 2.2, "change_of_the_vacuum_level_from_the_clean_face's_in_r²SCAN_eV": -0.73}, "lines": [{"line": "Si 2p3/2", "atom": "Si1", "which_is": "Si in C4H12NOSi, bonded to O, N and C, and to O of the surface", "atoms_like_it_with_itself": 1, "bond_lengths_ang": {"O": [1.65], "N": [1.73], "C": [1.85], "surface O": [1.63]}, "height_over_the_clean_face's_outermost_heavy_atom_ang": 1.5, "binding_energy_eV": {"r²SCAN": 107.71, "HSE06": 107.75, "PBEsol": 107.59}, "shifts": [{"from": "the substrate's own line", "eV": {"r²SCAN": -0.94, "HSE06": -0.94, "PBEsol": -0.82}, "initial-state_part_in_r²SCAN_eV": -0.74, "final-state_part_in_r²SCAN_eV": -0.2}, {"from": "free SiMe2(NMe2)2's Si bonded to 2 N and 2 C", "eV": {"r²SCAN": 1.77, "HSE06": 1.78, "PBEsol": 1.68}, "initial-state_part_in_r²SCAN_eV": 2.09, "final-state_part_in_r²SCAN_eV": -0.32}], "in_r²SCAN": {"bader_charge_without_and_with_the_hole_e": [3.07, 2.88], "species'_gain_of_bader_electrons_with_the_hole": 0.22, "correction_for_the_hole's_images_already_included_eV": 2.23}}, {"line": "O 1s", "atom": "O2", "which_is": "O in C4H12NOSi, bonded to C and Si", "atoms_like_it_with_itself": 1, "bond_lengths_ang": {"C": [1.44], "Si": [1.65]}, "hydrogen_bonds": ["accepted from O, 1.92 Å from the H"], "height_over_the_clean_face's_outermost_heavy_atom_ang": 1.3, "binding_energy_eV": {"r²SCAN": 538.36, "HSE06": 538.34, "PBEsol": 538.43}, "shifts": [{"from": "the substrate's own line", "eV": {"r²SCAN": 0.39, "HSE06": 0.39, "PBEsol": 0.49}, "initial-state_part_in_r²SCAN_eV": 0.39, "final-state_part_in_r²SCAN_eV": 0.0}, {"from": "free N2O's O bonded to N", "eV": {"r²SCAN": -3.44, "HSE06": -3.35, "PBEsol": -3.39}, "initial-state_part_in_r²SCAN_eV": -1.77, "final-state_part_in_r²SCAN_eV": -1.67}], "in_r²SCAN": {"bader_charge_without_and_with_the_hole_e": [-1.38, -0.78], "species'_gain_of_bader_electrons_with_the_hole": 0.1, "correction_for_the_hole's_images_already_included_eV": 2.21}}, {"line": "N 1s", "atom": "N3", "which_is": "N in C4H12NOSi, bonded to 2 C and Si", "atoms_like_it_with_itself": 1, "bond_lengths_ang": {"C": [1.46, 1.47], "Si": [1.73]}, "hydrogen_bonds": ["accepted from O, 1.69 Å from the H"], "height_over_the_clean_face's_outermost_heavy_atom_ang": 1.7, "binding_energy_eV": {"r²SCAN": 404.66, "HSE06": 404.71, "PBEsol": 404.82}, "shifts": [{"from": "free SiMe2(NMe2)2's N bonded to 2 C and Si", "eV": {"r²SCAN": 1.01, "HSE06": 1.03, "PBEsol": 1.01}, "initial-state_part_in_r²SCAN_eV": 1.59, "final-state_part_in_r²SCAN_eV": -0.58}], "in_r²SCAN": {"bader_charge_without_and_with_the_hole_e": [-1.54, -1.32], "species'_gain_of_bader_electrons_with_the_hole": 0.12, "correction_for_the_hole's_images_already_included_eV": 2.26}}, {"line": "C 1s", "atom": "C4", "which_is": "C in C4H12NOSi, bonded to 3 H and O", "atoms_like_it_with_itself": 1, "bond_lengths_ang": {"H": [1.09, 1.09, 1.09], "O": [1.44]}, "height_over_the_clean_face's_outermost_heavy_atom_ang": 1.3, "binding_energy_eV": {"r²SCAN": 292.37, "HSE06": 292.4, "PBEsol": 292.27}, "shifts": [{"from": "free SiMe2(NMe2)2's C bonded to 3 H and Si", "eV": {"r²SCAN": 2.79, "HSE06": 2.8, "PBEsol": 2.63}, "initial-state_part_in_r²SCAN_eV": 2.99, "final-state_part_in_r²SCAN_eV": -0.2}], "in_r²SCAN": {"bader_charge_without_and_with_the_hole_e": [0.47, -0.57], "species'_gain_of_bader_electrons_with_the_hole": 0.07, "correction_for_the_hole's_images_already_included_eV": 2.2}}, {"line": "C 1s", "atom": "C5", "which_is": "C in C4H12NOSi, bonded to 3 H and N", "atoms_like_it_with_itself": 2, "bond_lengths_ang": {"H": [1.09, 1.09, 1.1], "N": [1.47]}, "height_over_the_clean_face's_outermost_heavy_atom_ang": 1.7, "binding_energy_eV": {"r²SCAN": 291.36, "HSE06": 291.38, "PBEsol": 291.32}, "shifts": [{"from": "free SiMe2(NMe2)2's C bonded to 3 H and N", "eV": {"r²SCAN": 0.32, "HSE06": 0.33, "PBEsol": 0.3}, "initial-state_part_in_r²SCAN_eV": 0.88, "final-state_part_in_r²SCAN_eV": -0.56}], "in_r²SCAN": {"bader_charge_without_and_with_the_hole_e": [0.33, -0.78], "species'_gain_of_bader_electrons_with_the_hole": 0.07, "range_of_the_like_atoms'_initial-state_shifts_from_this_one_eV": [0.0, 0.23], "correction_for_the_hole's_images_already_included_eV": 2.25}}, {"line": "C 1s", "atom": "C6", "which_is": "C in C4H12NOSi, bonded to 3 H and Si", "atoms_like_it_with_itself": 1, "bond_lengths_ang": {"H": [1.09, 1.09, 1.09], "Si": [1.85]}, "height_over_the_clean_face's_outermost_heavy_atom_ang": 2.8, "binding_energy_eV": {"r²SCAN": 290.39, "HSE06": 290.42, "PBEsol": 290.42}, "shifts": [{"from": "free SiMe2(NMe2)2's C bonded to 3 H and Si", "eV": {"r²SCAN": 0.81, "HSE06": 0.83, "PBEsol": 0.78}, "initial-state_part_in_r²SCAN_eV": 1.19, "final-state_part_in_r²SCAN_eV": -0.38}], "in_r²SCAN": {"bader_charge_without_and_with_the_hole_e": [-0.75, -1.42], "species'_gain_of_bader_electrons_with_the_hole": 0.09, "correction_for_the_hole's_images_already_included_eV": 2.34}}, {"line": "O 1s", "atom": "O7", "which_is": "surface O bonded to Si, and to Si of the species", "atoms_like_it_with_itself": 1, "bond_lengths_ang": {"Si": [1.62], "species Si": [1.63]}, "height_over_the_clean_face's_outermost_heavy_atom_ang": 0.1, "binding_energy_eV": {"r²SCAN": 537.95, "HSE06": 537.91, "PBEsol": 537.95}, "shifts": [{"from": "the substrate's own line", "eV": {"r²SCAN": -0.02, "HSE06": -0.04, "PBEsol": 0.01}, "initial-state_part_in_r²SCAN_eV": 0.01, "final-state_part_in_r²SCAN_eV": -0.03}], "in_r²SCAN": {"bader_charge_without_and_with_the_hole_e": [-1.62, -0.91], "correction_for_the_hole's_images_already_included_eV": 2.11}}], "agreement_of_the_functionals": {"shifts_whose_sign_they_agree_on": 8, "shifts_whose_sign_they_disagree_on": 0, "other_shifts_within_0.1_eV_of_zero_in_one_or_more": 1, "their_mean_span": "0.08 eV, or 6% of the shifts' mean size"}, "clean_face's_top_atoms'_binding_energies_in_r²SCAN_eV": ["O bonded to H and Si, 0.3 Å deep: 538.52", "Si bonded to 4 O, 1.4 Å deep: 108.74", "O bonded to 2 Si, 1.3 Å deep: 538.13", "Si bonded to 4 O, 1.8 Å deep: 108.64", "O bonded to 2 Si, 1.9 Å deep: 538.04", "Si bonded to 4 O, 2.3 Å deep: 108.73", "O bonded to 2 Si, 2.9 Å deep: 537.98", "Si bonded to 4 O, 2.9 Å deep: 108.63"], "structure": {"about": "In Å, with z along the outward normal. The atoms with lines are numbered, and the rest of the species and the slab's nearest atoms follow.", "cell_ang": [[12.857, 0.0, 0.0], [-2.052, 12.692, 0.0], [0.0, 0.0, 22.0]], "atoms": ["Si1 0.00 0.00 0.00", "O2 -0.72 1.47 -0.17", "N3 -1.34 -1.07 0.26", "C4 0.05 2.69 -0.21", "C5 -1.06 -2.51 0.23", "C6 1.26 0.01 1.35", "O7 0.74 -0.48 -1.37", "H 0.65 2.74 -1.13", "H -0.64 3.52 -0.21", "H 0.71 2.76 0.66", "H 2.09 0.68 1.11", "H 1.68 -0.99 1.47", "H 0.84 0.32 2.31", "C -2.31 -0.72 1.30", "H -2.48 0.36 1.31", "H -1.97 -1.03 2.30", "H -3.26 -1.22 1.09", "H -0.34 -2.75 -0.55", "H -1.99 -3.05 0.01", "H -0.68 -2.87 1.19", "Si 0.96 0.12 -2.86", "H -2.31 -0.96 -1.12", "H -2.36 2.03 -1.00", "O 1.07 -4.21 -1.74", "O -0.36 0.95 -3.26", "O 2.24 1.11 -2.80", "O 1.17 -1.07 -3.94", "O -3.03 -0.94 -1.81", "H 1.99 -4.05 -1.47", "O -1.51 4.22 -2.82", "O -3.06 2.58 -1.39", "O 1.01 4.37 -3.52", "O -2.06 -2.97 -3.30", "Si -2.78 3.22 -2.85", "O 2.77 5.44 -1.81", "Si 2.55 4.77 -3.29", "Si 0.86 -4.77 -3.25"]}, "run_times": ["the ground state of a slab in VASP, in PBEsol and then r²SCAN and then HSE06, with its answer to a field (130 atoms): 1,240 s on 16 vCPUs (AMD EPYC).", "a core hole of a slab in VASP, in PBEsol and then r²SCAN and then HSE06, 7 runs (130 atoms): 678 to 933 s each on 16 vCPUs (AMD EPYC, Intel Xeon)."]}